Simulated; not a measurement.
{"formula": "La2MgPdO6", "space_group": "R-3", "property": "refractive index and optical absorption", "method": {"name": "r²SCAN by independent particles, moved to HSE06's gap, without excitons, local fields, phonons or spin–orbit coupling", "program": "dft", "known_error": "In our tests on 54 crystals with direct gaps over 1.2 eV, it missed the refractive index measured below the gap by 3% on average, while Abbe numbers were about a quarter too high, and absorption near the edge was often only half the measured."}, "notes": ["r²SCAN misplaces the f levels of La, so the transitions from or to them are unreliable.", "If this gap lies between the filled and the empty d levels of Pd, excitations within that shell can absorb light far below it.", "The onsets share the error of HSE06's gap. We have no test on such crystals, and in our tests on nine compounds of Pd, Pt or Ir without moments, none an oxide, fluoride or chloride, HSE06 missed the measured gap by 0.3 eV on average, either way.", "Coordinates of k are in the reciprocal axes of the conventional cell.", "The remaining notes are on the crystal's structure and ground state.", "In our tests on compounds of Rh, Ir, Pd, Pt or Au with oxygen or a halogen, the gap in r²SCAN was typically 30 to 50% narrower than HSE06's, which may itself be too wide."], "values": {"refractive_index_at_long_wavelengths": 2.27, "electronic_permittivity": 5.14, "refractive_index_at_589_nm": 2.35, "refractive_index_at_589_nm_by_polarisation": {"across c": 2.38, "along c": 2.31}, "birefringence_at_long_wavelengths": 0.06, "birefringence_at_589_nm": 0.065, "abbe_number": 19, "onset_of_direct_absorption_at_1_per_μm_eV": 3.77, "onset_above_band_gap_eV": 0.26, "onset_of_direct_absorption_at_10_per_μm_eV": 3.97, "direct_absorption_at_589_nm_per_μm": 0, "efficiency_of_an_ideal_solar_cell_0.5_μm_thick_by_direct_absorption_percent": 0.5}, "structure": {"cell": {"a": 5.637, "c": 13.355}, "sites": [["La", "6c", 0, 0, 0.251], ["Mg", "3a", 0, 0, 0], ["Pd", "3b", 0, 0, 0.5], ["O", "18f", 0.0054, 0.4289, 0.2499]], "relaxed_in": "r²SCAN", "starting_structure": "a calculated one from the Open Quantum Materials Database"}, "ground_state": {"method": "r²SCAN", "program": "dft", "energy_above_hull_meV_per_atom": 7, "magnetic_order": "none"}, "notes_on_the_results": {"notes": ["Every transition is moved up by 1.34 eV, which makes the least direct gap 3.52 eV, as in HSE06. That is also its band gap.", "The transition across r²SCAN's least direct gap, at the zone-boundary point k = (0, 0.5, 1), is forbidden or nearly so: its Kane energy 2|p|²/m is under 0.01 eV. The first transition at that point whose mean Kane energy is 1 eV or more lies 1.81 eV higher.", "The polarisations' onsets lie close together: their spread, from where one reaches 1 per μm to where all do, is 0.02 eV.", "Up to 11 eV, the mean ε₂, smoothed by 0.1 eV, has peaks of 6.9 at 5.3 eV, 5.8 at 7.2 eV and 5.7 at 10.3 eV.", "The remaining notes are on the crystal's structure and ground state.", "The crystal lies 7 meV per atom above another structure of this formula, one from Alexandria in space group P2_1/c."]}, "run_times": {"this_property": ["HSE06 single point (10 atoms, 4×4×4 k-mesh): 10 s on 16 vCPUs (AMD EPYC).", "r²SCAN single point with independent-particle optics (10 atoms, 5×5×5 k-mesh, 101 bands, k·p interpolation between the k-points): 32 s on 4 vCPUs (AMD EPYC).", "r²SCAN single point with independent-particle optics (10 atoms, 5×5×5 k-mesh, 1 k-point for the optics, 44 empty bands): 10 s on 4 vCPUs (AMD EPYC).", "Together these used 5.5 vCPU-minutes."]}}